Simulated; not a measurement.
{"film": "amorphous In–Zn oxide (In:Zn = 1:2)", "defect": "one added H", "method": "Plane-wave PAW DFT in VASP 6.6.1, with the potentials In_d, Ga_d_GW, Zn, O and H, at 450 eV, in a periodic amorphous cell of about 72 metal atoms, made self-consistent at the one k-point (¼, ¼, ¼). Each run begins with a rough one in PBEsol, which in a charged cell gives a BRMIX warning, as it starts from neutral atoms. Every run is a single point at a structure that r²SCAN relaxed in our DFT code, in a cell that a learned potential had quenched. A defect's structure is a minimum from a search about one site. It needn't be the lowest there, nor its charge the stable one. The cell has one defect for about 100 O, and a uniform background cancels any charge. Its O are matched to the perfect film's by the least movement, which also names any vacant site, and a distance from the defect is from the nearest of that site and its H. r²SCAN and LAK are meta-GGAs, and HSE06 is a screened hybrid. A shift is a core electron's binding energy, as XPS sees it, less its element's mean in the perfect cell. An initial-state shift has no hole, and is that of the depth of r²SCAN's 1s level, for the metals too. A shift with the hole comes from the cost in total energy of taking an electron from one atom's O 1s, In 3d, Ga 2p or Zn 2p shell and out of the cell, while the valence electrons relax, without spin, and the atoms and the other core electrons are held. That cost less the 1s level's depth is set against its mean over eight O, or two atoms of that metal, drawn at random from the perfect cell, and the difference is added to the initial-state shift. A defect's cell is aligned with the perfect one on the levels of the half of the atoms that lie furthest from the defect. The atoms described are any hydroxyl's O, the nearest metal to any H on metal and, where electrons are trapped, the nearby metal or pair of metals whose spheres gain most s electrons in r²SCAN. Beside an H, those must also match the metals that hold the electrons in our DFT code. If that leaves no O or no metal, the most changed one is added, which is that within 4 Å whose 1s level the defect moves most, up or down. In, Ga and Zn count as bonded to O within 2.65, 2.35 and 2.5 Å, and to H within 2.45, 2.2 and 2.25, and H to O within 1.3.", "film's_making": "The film is modelled by 7 cubic, periodic and stoichiometric cells of 156 atoms, with no surface and no hydrogen of their own. A learned potential cooled each from a melt, at 10 K/ps from 1,900 to 700 K, at no pressure. 1 more of this film's cells was dropped for beginning to crystallise. r²SCAN relaxed the cells to zero pressure, though a cube keeps a shear stress of about 1 GPa, and aged them: it put a vacancy (neutral, and +2) or a proton at each O, or a hydride beside each metal atom, relaxed, undid that and relaxed again, and kept any form that was over 0.04 eV lower with no O–O or metal–metal bond. A wider search can still find lower ones. A sputtered or ALD film isn't made so, and its structure may differ.", "known_errors": "An initial-state shift can have the wrong sign beside a defect: in our first 450 or so defects, r²SCAN's hole added 0.4 to 1.0 eV at a hydroxyl, and took 0.3 to 1.0 eV from a metal with trapped electrons, 0.2 ± 0.1 from a hydride's metal and 0.1 ± 0.2 from an O beside a vacancy. Beside a charged defect that was alone, with no free carriers, the shifts would be roughly 0.2 eV higher for each positive charge and lower for each negative one, which can be 100% of them, and that isn't added. The few drawn atoms leave the zero of the shifts with a hole unsure by about 0.04 eV, or 8% of a shift of 0.5 eV. In five defects' cells, a cutoff of 600 eV or four k-points moved r²SCAN's shifts by at most 0.01 eV, or 2% of their mean size. Between gases, such shifts were within about 5% of those of PySCF with all electrons, though each metal had only two or three gases. No larger cell was tried, and no second code has repeated a film.", "lab_check": "Against hydroxyls' measured O 1s shifts in eight crystalline hydroxides and oxyhydroxides, r²SCAN's were 14% (0.16 eV) off on average, mostly too small, which passes our bar of 25%. LAK's and HSE06's were 12% off. In amorphous InGaZnO₄, ZnGa₂O₄ and ZnAl₂O₄, seven separations of O 1s from a metal's line, less the same in that metal's own oxide, were 92% (0.23 eV) off in r²SCAN, which misses that bar, though the sources themselves scatter by 0.1 to 0.3 eV. The shifts of metal–metal bonds in GaSe and InSe had the right sign and were 33% too small, but are too few for a test. No shift at a vacancy or a hydride was checked.", "series": "XPS shifts: added H atoms in amorphous In–Zn oxide (In:Zn = 1:2)", "cell": {"name": "cell 7, site 103", "atoms_with_no_defect": "In24 Zn48 O84", "side_Å": 12.44, "film's_density_g/cm³": 6.17}, "charge": "+1", "hydrogen_is": "a hydroxyl", "atoms_within_4_Å_of_the_defect_or_described_below,_by_their_numbers_in_this_cell,_xyz_in_Å": "H 156: 0.00 0.00 0.00; O 88: -0.29 -0.17 0.96; O 87: 0.31 0.07 -1.58; Zn 51: -1.18 -1.81 0.70; O 119: 2.44 -0.78 0.40; O 125: -0.39 2.66 0.35; In 8: 1.28 -0.64 2.33; Zn 26: 1.38 2.32 0.74; O 148: -2.08 -1.58 -1.16; In 13: 2.43 0.15 -1.52; Zn 70: -0.20 1.75 -2.40; In 10: -0.07 -2.14 -2.10; O 137: 0.09 -3.08 -0.15; In 14: -2.83 0.44 -1.50; In 4: -1.71 2.09 1.83; Zn 39: 1.96 -2.71 0.20; O 142: -3.14 1.12 0.49; O 79: -0.39 1.23 3.20; O 130: 2.90 2.02 -0.35; O 93: -2.03 2.41 -1.98; O 103: 2.27 -2.01 -2.17", "about_this_form": ["The film doesn't go back once this defect is undone, so its changes include a lasting rearrangement."], "atoms": [{"line": "O 1s of atom 88", "is": "a hydroxyl's O", "neighbours_(and_how_many_O_each_metal_has)": "Zn at 1.88 Å (4 O), In at 2.13 Å (5 O); H at 1.016 Å", "from_the_defect_Å": 1.02, "in_the_perfect_film": "Zn at 1.92 Å (4 O), Zn at 1.96 Å (4 O), In at 2.05 Å (5 O), In at 2.40 Å (6 O)", "moved_from_there_Å": 1.02, "initial-state_shift_in_r²SCAN_eV": 0.34, "of_which_the_change_from_the_perfect_film_eV": 0.68, "shift_with_the_hole_eV": {"r²SCAN": 0.96, "LAK": 1.07, "HSE06": 0.97}}, {"line": "Zn 2p of atom 26", "is": "the most changed metal within 4 Å", "neighbours": "O at 1.85, 1.89 and 1.98 Å; nearest metal Zn at 2.91 Å", "from_the_defect_Å": 2.8, "in_the_perfect_film": "O at 1.94, 1.96, 1.98 and 2.01 Å; nearest metal Zn at 2.96 Å", "moved_from_there_Å": 0.41, "initial-state_shift_in_r²SCAN_eV": 0.63, "of_which_the_change_from_the_perfect_film_eV": 0.74, "shift_with_the_hole_eV": {"r²SCAN": 0.5, "LAK": 0.52, "HSE06": 0.51}}], "other_atoms_within_4_Å": {"columns": "the atom (and its neighbours), its distance from the defect in Å, its initial-state shift in r²SCAN, and the change in that from the perfect film, in eV", "rows": ["O 87 (In2Zn, was In2Zn2) 1.61 -0.42 -0.45", "Zn 51 (4 O) 2.27 0.11 0.08", "O 119 (In2Zn2) 2.59 -0.23 -0.14", "O 125 (In2Zn, was In2Zn2) 2.71 -0.51 -0.31", "In 8 (5 O) 2.73 -0.01 0.31", "O 148 (In3Zn, was In4) 2.86 0.04 -0.07", "In 13 (6 O) 2.87 -0.33 -0.23", "Zn 70 (4 O, was 5 O) 2.98 -0.31 -0.42", "In 10 (6 O) 2.99 0.15 -0.01", "O 137 (InZn3) 3.09 0.04 -0.42", "In 14 (5 O) 3.23 0.18 -0.24", "In 4 (5 O, was 6 O) 3.26 0.03 -0.01", "Zn 39 (5 O) 3.35 -0.18 -0.16", "O 142 (In2Zn2) 3.37 0.07 -0.23", "O 79 (InZn2, was InZn3) 3.45 -0.28 0.05", "O 130 (In3Zn) 3.55 0.09 0.04", "O 93 (In2Zn2, was InZn3) 3.72 -0.21 -0.39", "O 103 (In3Zn2) 3.73 -0.14 -0.05"]}, "initial-state_shifts_in_r²SCAN_of_the_cell's_83_O_other_than_a_hydroxyl's": {"mean_change_from_the_perfect_film_of_the_10_within_4_Å_eV": -0.2, "greatest_eV": {"here": 0.51, "at_the_same_sites_in_the_perfect_film": 0.58}, "number_over_+0.8_eV": {"here": 0, "at_the_same_sites_in_the_perfect_film": 0}}, "rough_addition_to_the_shifts_beside_the_defect_if_it_were_alone,_with_no_background_or_free_carriers,_as_a_point_charge_in_the_film's_calculated_static_permittivity_eV": 0.19, "mean_seconds_for_one_hole_on_16_vCPUs,_with_the_last_two_starting_from_r²SCAN's_orbitals": {"the start in PBEsol": 162, "r²SCAN": 268, "LAK": 276, "HSE06": 1720}, "run_times": ["r²SCAN ground state, with core levels and field gradients, in VASP, 2 runs (156 to 157 atoms): 526 to 590 s each on 16 vCPUs (AMD EPYC, Intel Xeon).", "single points with a core hole in r²SCAN, then LAK, then HSE06, in VASP, 2 runs (157 atoms): 2,397 to 2,461 s each on 16 vCPUs (AMD EPYC, Intel Xeon).", "LAK ground state, with core levels and field gradients, in VASP (157 atoms): 574 s on 16 vCPUs (AMD EPYC).", "HSE06 ground state, with core levels and field gradients, in VASP (157 atoms): 2,313 s on 16 vCPUs (AMD EPYC)."]}